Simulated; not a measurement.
{"formula": "Cu2GeF8", "space_group": "C2/m", "property": "Bader charges", "method": {"name": "r²SCAN+U+rVV10 (U = 3 eV on Cu), with Bader's analysis of the density", "program": "our DFT code", "known_error": "In our tests on over 100 crystals, our DFT code's and VASP's mean charges of an element differed by 0.01 e in the median, and by about 0.3 e at most, in perchlorates, where our DFT code's match a calculation with all the electrons."}, "notes": ["Sites are numbered by element in the order of the structure's list, and are given only where an element's atoms differ by 0.05 e or more.", "A Bader charge is not an oxidation state: in a salt it's usually smaller, and in an alloy it also counts how the atoms share the space.", "Our own script averages the atoms' charges, and gives any maximum of the density on a bond between two like atoms of a non-metal or metalloid to those atoms.", "The remaining notes are on the crystal's structure and ground state.", "In our tests on five chlorides and bromides, the gap in r²SCAN with a U was up to 1.5 eV too narrow. We have tested no fluoride, whose gap may be several eV too narrow.", "r²SCAN+U+rVV10 can choose the wrong magnetic order, or give one to a crystal that really has none."], "values": {"mean_charges_e": {"Cu": 1.46, "Ge": 2.82, "F": -0.72}, "charges_of_unlike_sites_e": {"F1": -0.74, "F2": -0.66, "F3": -0.73}, "mean_basin_volumes_Å3": {"Cu": 9.4, "Ge": 5.4, "F": 12.8}}, "structure": {"cell": {"a": 7.84, "b": 7.089, "c": 4.697, "beta": 103.6}, "sites": [["Cu", "4i", 0.3218, 0, 0.528], ["Ge", "2a", 0, 0, 0], ["F", "4i", 0.1624, 0, 0.7821], ["F", "4i", 0.4439, 0, 0.2352], ["F", "8j", 0.1267, 0.1723, 0.2417]], "relaxed_in": "r²SCAN+U+rVV10 (U = 3 eV on Cu)", "starting_structure": "a calculated one from the Alexandria database"}, "ground_state": {"method": "r²SCAN+U+rVV10", "program": "our DFT code", "energy_above_hull_meV_per_atom": 86, "magnetic_order": "antiferromagnetic"}, "run_times": {"this_property": ["Our DFT code, r²SCAN+U+rVV10 single point with Bader charges (22 atoms, 162 k-points, spin-polarised): 34 s on 16 vCPUs (AMD EPYC)."]}}